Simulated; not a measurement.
{"formula": "Mg2Nb2VO8", "space_group": "C2/c", "property": "effective masses", "method": {"name": "r²SCAN+U without spin–orbit coupling or phonons, as the bare bands' conductivity masses, averaged over each edge's carriers at 300 K", "program": "The DFT code and BoltzTraP2 26.3.1"}, "notes": ["A carrier's mass is the harmonic mean over directions.", "The distance to the next band is the least at one k-point, among the states within 0.1 eV of the edge.", "The moments are held in their order, which a real crystal may have lost at 300 K. Another order, even of nearly the same energy, can halve or double a heavy mass.", "Values are capped at 50 mₑ. A heavier mass is only rough, and the interpolation's noise can make it far too light.", "These masses can depend strongly on the U, and with the same U two codes differed by a quarter in one of our tests. Real carriers in such a crystal may hop as small polarons, which are left out.", "Coordinates of k are in the reciprocal axes of the conventional cell.", "The remaining notes are on the crystal's structure and ground state.", "In our tests on oxides, the gap in r²SCAN with a U missed measured ones by 0.5 eV on average, and was about as often too wide as too narrow.", "r²SCAN+U can choose the wrong magnetic order, or give one to a crystal that really has none."], "caution": "Some of these results are doubtful; see the notes after them.", "values": {"electron_mass_mₑ": 4.7, "electron_masses_by_direction_mₑ": {"at 11° from the normal to the ab plane": 3.0, "at 11° from a": 4.5, "along b": 11}, "electron_density_of_states_mass_mₑ": 8.3, "effective_density_of_conduction_states_at_300_K_per_cm3": 6e+20, "conduction_bottom_at": "near k = (0.04, 0.32, 0.49)", "distance_to_the_next_conduction_band_of_its_spin_eV": 0.01, "hole_mass_mₑ": 12, "hole_masses_by_direction_mₑ": {"along b": 4.9, "along c": 27, "along a": "over 50"}, "hole_density_of_states_mass_mₑ": 13, "effective_density_of_valence_states_at_300_K_per_cm3": 1.2e+21, "valence_top_at": "zone-boundary point k = (0.5, 0.5, −0.5)", "distance_to_the_next_valence_band_of_its_spin_eV": 0.03}, "structure": {"cell": {"a": 18.98, "b": 5.96, "c": 5.142, "beta": 90.92}, "sites": [["Mg", "8f", 0.229, 0.1406, 0.2526], ["Nb", "8f", 0.1162, 0.3319, 0.7522], ["V", "4e", 0, 0.1429, 0.25], ["O", "8f", 0.0597, 0.1251, 0.9087], ["O", "8f", 0.0711, 0.3891, 0.4151], ["O", "8f", 0.1876, 0.3965, 0.0412], ["O", "8f", 0.1908, 0.1453, 0.6133]], "relaxed_in": "r²SCAN+U (U = 1 eV on V)", "starting_structure": "a calculated one from the Materials Project"}, "ground_state": {"method": "r²SCAN+U", "program": "dft", "energy_above_hull_meV_per_atom": 10, "magnetic_order": "antiferromagnetic"}, "notes_on_the_results": {"notes": ["Holes, whose edge lies at the zone-boundary point k = (0.5, 0.5, −0.5): 4.94 mₑ along b, 26.7 along c and 490 along a, with a harmonic mean of 12.4. Their density-of-states mass, with all bands and valleys, is 13.3 mₑ. At the edge's own wavevector, the next band of its spin lies 0.18 eV lower. Among the states within 0.1 eV of the edge, that vertical distance falls to about 0.03 eV."], "on_the_method": {"known_error": "We have no test on magnets or on bands as narrow as its electrons' and holes', whose masses depend strongly on the functional and the U, and whose real carriers often hop as small polarons."}}, "run_times": {"this_property": ["r²SCAN+U single point with band energies, 6 runs (26 atoms, 160 k-points, spin-polarised): from 26 s (bands at 2 k-points) to 3.0 min (bands at 320 k-points) on 16 vCPUs (AMD EPYC), summing to 11 min.", "BoltzTraP2, band interpolation and Boltzmann transport (26 atoms, 16 bands, 439 irreducible k-points): 8 s on 4 vCPUs (AMD EPYC).", "Together these used 2.8 vCPU-hours."]}}